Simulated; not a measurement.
{"formula": "Mg2HfVO6", "space_group": "P1", "property": "effective masses", "method": {"name": "r²SCAN+U without spin–orbit coupling or phonons, as the bare bands' conductivity masses, averaged over each edge's carriers at 300 K", "program": "The DFT code and BoltzTraP2 26.3.1"}, "notes": ["A carrier's mass is the harmonic mean over directions.", "The distance to the next band is the least at one k-point, among the states within 0.1 eV of the edge.", "A density-of-states mass is that of one band with both spins which would hold as many carriers.", "The moments are held in their order, which a real crystal may have lost at 300 K. Another order, even of nearly the same energy, can halve or double a heavy mass.", "These masses can depend strongly on the U, and with the same U two codes differed by a quarter in one of our tests. Real carriers in such a crystal may hop as small polarons, which are left out.", "Coordinates of k are in the reciprocal axes of the conventional cell.", "The remaining notes are on the crystal's structure and ground state.", "r²SCAN+U can choose the wrong magnetic order, or give one to a crystal that really has none.", "A U can give moments to a compound with one d electron that really has none, as it does the metal SrVO₃, and VO₂, whose ions really pair."], "caution": "Some of these results are doubtful; see the notes after them.", "values": {"electron_mass_mₑ": 5.8, "electron_masses_by_direction_mₑ": {"at 13° from [1−11]": 3.3, "at 13° from [11−1]": 6.1, "at 14° from [1−1−1]": 19}, "electron_density_of_states_mass_mₑ": 9.4, "effective_density_of_conduction_states_at_300_K_per_cm3": 7.3e+20, "conduction_bottom_at": "near k = (0.35, 0.43, 0.3)", "distance_to_the_next_conduction_band_of_its_spin_eV": 0.06, "distance_to_the_conduction_bottom_of_the_other_spin_eV": 0.75, "hole_mass_mₑ": 6.4, "hole_masses_by_direction_mₑ": {"at 5° from [10−1]": 2.6, "at 16° from b": 15, "at 16° from [1−11]": 43}, "hole_density_of_states_mass_mₑ": 8.6, "effective_density_of_valence_states_at_300_K_per_cm3": 6.3e+20, "valence_top_at": "zone-boundary point k = (0.5, 0.5, 0)", "distance_to_the_next_valence_band_of_its_spin_eV": 1.63, "distance_to_the_valence_top_of_the_other_spin_eV": 1.67}, "structure": {"cell": {"a": 5.127, "b": 5.143, "c": 5.49, "alpha": 62.16, "beta": 62.52, "gamma": 60.53}, "sites": [["Mg", "1a", 0, 0, 0], ["Mg", "1a", 0.4958, 0.5109, 0.498], ["Hf", "1a", 0.7915, 0.789, 0.6364], ["V", "1a", 0.2925, 0.3032, 0.1247], ["O", "1a", 0.0861, 0.4031, 0.833], ["O", "1a", 0.176, 0.9311, 0.3206], ["O", "1a", 0.3931, 0.6885, 0.8268], ["O", "1a", 0.5478, 0.2038, 0.3158], ["O", "1a", 0.6733, 0.0951, 0.8295], ["O", "1a", 0.9113, 0.5807, 0.3161]], "relaxed_in": "r²SCAN+U (U = 1 eV on V)", "starting_structure": "a calculated one from the Alexandria database"}, "ground_state": {"method": "r²SCAN+U", "program": "dft", "energy_above_hull_meV_per_atom": 66, "magnetic_order": "ferromagnetic", "kind_of_order_is_decided_in_this_method": false}, "notes_on_the_results": {"notes": ["The gap of these bands, 1.25 eV, is well under HSE06's, 2.91, but HSE06 can overstate the gaps of such compounds, so either may be the nearer.", "The remaining notes are on the crystal's structure and ground state.", "The magnetic order is undecided, since the lowest states are too close to rank with confidence.", "The gap depends on the order: in r²SCAN+U and on the same k-points, another state, with opposed spins and no net moment, has a gap that is 0.13 eV wider."], "on_the_method": {"known_error": "We have no test on magnets or on bands as narrow as its electrons' and holes', whose masses depend strongly on the functional and the U, and whose real carriers often hop as small polarons."}}, "run_times": {"this_property": ["r²SCAN+U single point with band energies, 5 runs (10 atoms, 392 k-points, spin-polarised): from 33 s (bands at 320 k-points) to 65 s (bands at 2 k-points) on 16 vCPUs (AMD EPYC), summing to 3.5 min.", "BoltzTraP2, band interpolation and Boltzmann transport (10 atoms, 3 bands, 524 irreducible k-points): 6 s on 4 vCPUs (AMD EPYC).", "Together these used 56 vCPU-minutes."]}}